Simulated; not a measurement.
{"formula": "CoSi", "space_group": "Pm-3m", "property": "optical response and colour of a metal", "method": {"name": "r²SCAN", "program": "dft", "known_error": "In our tests on 21 metals, its reflectance near 633 nm missed the measured one by 4 percentage points in the median, but by 19 to 28 in copper, TiN and AuAl₂, and in an earlier test by 38 in VN."}, "notes": ["The spectrum is that of independent particles, without local fields or spin–orbit coupling. The free electrons' damping isn't calculated, but taken as 0.1 eV. The transitions between bands are smeared by 0.1 eV, and their lifetimes, which would smooth peaks and dips, are left out.", "A reflectance is a flat surface's at normal incidence, and the colour is that of its mirror reflection in daylight. They and ε are means over polarisations. The film is free-standing and has that mean ε, and the sunlight is AM1.5G. The sphere is far smaller than the wavelength, and a value for a range is a mean over photon energy. The dip is the lowest clear local minimum from 390 to 750 nm, and its place is only rough.", "These are the figures of the magnetic order that is given, and can change much with that order. The plasma energy and colour can be far off if the moments are false.", "The lowest plasmon is taken as the first energy at which ε₁ rises through zero with an ε₂ under 2, or under 5 if that zero is sharp. The strongest peak of energy loss can lie far higher. Over 8 eV ε₁ often grazes zero, so the plasmon can be many eV wide, and another zero could have counted. Its energy hasn't been tested against measurement.", "The remaining notes are on the crystal's structure and ground state.", "A real form can lie above another if it is made at high pressure or temperature. DFT can also misrank two forms, as r²SCAN puts rutile above anatase, and hcp Co above bcc.", "r²SCAN puts the magnetic metals Cr, Fe and Co too low in energy beside many of their compounds, so one that has been made can seem unstable, most of all where that element is among its competing phases.", "r²SCAN can give a metal moments that are too large, or that the real one lacks, and can choose the wrong order."], "caution": "The crystal's structure or ground state is in some doubt; see the notes after the results.", "structure": {"cell": {"a": 2.763}, "sites": [["Co", "1a", 0, 0, 0], ["Si", "1b", 0.5, 0.5, 0.5]], "relaxed_in": "r²SCAN", "starting_structure": "a calculated one from the Materials Project"}, "values": {"unscreened_plasma_energy_of_free_electrons_eV": 4.9, "lowest_plasmon_eV": 23.62, "interband_onset_eV": null, "reflectance_percent": {"450 nm": 48, "550 nm": 46, "633 nm": 49, "650 nm": 49}, "permittivity_at_633_nm": {"ε1": 3.9, "ε2": 18}, "dip_in_reflectance": {"wavelength_nm": 520, "reflectance_percent": 45}, "interband_ε2": {"0.5 eV": 20, "0.75 eV": 12, "1 eV": 13, "1.25 eV": 20, "1.5 eV": 22, "2 eV": 17, "3 eV": 16, "5 eV": 8.2}, "colour_CIELAB": {"L*": 74, "a*": 3, "b*": -1, "C*": 3}, "sunlight_absorbed_by_an_opaque_piece_percent": 48, "daylight_through_a_10_nm_film_percent": 27, "absorption_of_a_small_sphere_in_water_um2_per_um3": {"400 to 700 nm": 13, "700 to 1350 nm": 5.7}, "mean_interband_ε2_from_800_to_2500_nm": 17}, "ground_state": {"method": "r²SCAN", "program": "dft", "energy_above_hull_meV_per_atom": 154, "magnetic_order": "ferromagnetic"}, "notes_on_the_results": {"notes": ["The mean ε₁ first rises through zero at 0.95 eV, but with an ε₂ of 15 that is too damped to count as a plasmon. The lowest zero that is sharp, or has little loss, is the plasmon at 23.62 eV.", "Up to 8 eV, the mean ε₂ of the transitions between bands has local peaks of 23 at 1.5 eV and 25 at 7.0 eV. It is already over 1 at 0.3 eV, the lowest energy that is looked at, so no onset is given. A clear window, in which it stays under 1 just above the plasmon, is looked for only where the plasmon lies under 5 eV.", "Between 0.5 and 5 eV, a small sphere of it in water absorbs with its most prominent peak at 3.63 eV, where its cross-section for each volume is 36 μm² per μm³ and ε is 0.65 + 8.9i. The sphere's plasmon needs ε₁ near −3.5 and a small ε₂.", "The remaining notes are on the crystal's structure and ground state.", "The crystal lies 154 meV per atom above another structure of this formula, a measured one (COD 1010036) in space group P2_13."]}, "run_times": {"this_property": ["r²SCAN single point with independent-particle optics (2 atoms, 9,826 k-points, 13 empty bands, spin-polarised): 2.6 min on 4 vCPUs (AMD EPYC)."]}}